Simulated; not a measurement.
{"subject": "A step of wet etching: the B–F bond of [B(OH)₂F–F]⁻, attacked in water by H₃O⁺ (hydrolysis), with 3 further water molecules", "context": "The molecule can be a dissolved product of etching. The etchant is met in acid baths. Clusters and etchants are crossed systematically, so this needn't be a workable etch, and one step's rate isn't a film's etch rate.", "cluster_smiles": "O[B-:1](O)(F)[F:2]", "etchant_smiles": "[OH3+:3]", "numbered_atoms": "1 is the centre, 2 leaves it, and 3 or an atom like it attacks. Protons on N, O, S and halogens are free to move, so the names are of the starting forms.", "total_charge": 0, "method": {"search": "A learned potential (OrbMol-v2), with a correction for the solvent that we fitted to DFT, searched at random for the complexes, intermediates and saddles, with protons passing directly or by way of the other molecules. It kept only paths on which the named etchant breaks the named bond, though a water may bind the centre too, and which leave the cluster's other bonds whole. So an attack by another of the molecules, on another bond or on a capping group may be faster. Most of that search ran on a quicker network that we taught to copy the potential, which then refined the lowest. All structures are closed shells, so no path by way of radicals, or of the solid's own electrons and holes, was searched.", "structures_and_vibrations": "B3LYP-D4 in PySCF, in a C-PCM continuum of water with SMD's radii (but at least 2 Å for metals), then converged the lowest candidates, followed each saddle downhill to both its ends by relaxations in short steps, and gave the vibrations, by differences of its forces. Its basis is def2-SVP on H to F, and def2-TZVP on heavier atoms without the main groups' f functions, with diffuse functions on N, chalcogens and halogens. Every structure, vibration and energy here is from DFT or beyond. ", "energies": "Final energies are single points by PySCF, in the def2-TZVPD basis with density fitting, in SMD's continuum of water at 25 °C, with SMD18's radii for Br and I and at least 2 Å for each metal. Elements past Kr have def2's scalar-relativistic core potentials, and there is no other relativity, no spin–orbit coupling and no counterpoise correction. The second continuum is C-PCM, with 1.2 times the van der Waals radii (1.32 Å for H, and at least 2.4 Å for metals) and no surface tensions. The values in a vacuum are on the same structures. There most ions with two or more negative charges don't bind their last electrons, which only the basis holds in. CCSD(T) is a composite estimate of its basis limit in a vacuum, with ωB97M-V's solvation energy added: Hartree–Fock in quadruple zeta, MP2's correlation extrapolated from triple and quadruple zeta (both by PySCF), and Psi4's DLPNO-CCSD(T) less its local MP2 in triple zeta, with its normal cut-offs, but for a tight one on pairs and looser ones on triples. The bases are jun-cc-pV(n+d)Z for H, B to F and Al to Cl, cc-pwCVnZ for the d block, and aug-cc-pwCVnZ less its highest diffuse shell for the heavier p block, with core potentials from Cu on. The d block's outer cores and the heavier p block's d shells are correlated, and other cores are frozen. On 14 small reactions of ours, the local approximation was 0.014 eV (0.6% of their mean size) from canonical CCSD(T) on average, and at most 0.04 eV (3%), and bound every complex a little too weakly.", "charges_and_bond_orders": "Charges, Wiberg's bond orders (both in intrinsic atomic orbitals) and frontier levels are ωB97M-V's in SMD. Atoms are numbered by their lines in that point's own structure, and angles are in degrees.", "free_energies": "A free energy adds to each method's energy the zero-point and thermal terms of a rigid rotor and harmonic oscillator, with Grimme's free-rotor entropy for soft modes, at 1 mol/L. Each state is the lowest arrangement that was found for it, with no symmetry number or entropy of conformers, so values are for one bond. Changes of conformer and of hydrogen bonds, the moves of protons away from an intermediate's centre or within the reactants' and products' complexes, and a metal's uptake of water are all taken to be fast.", "barriers_and_rates": "The barrier is the largest rise in free energy along the path, from the separate reactants, their complex, or any intermediate that is reached before that rise's top. B3LYP-D4, with estimated thermal terms, judges which minima off the path are so reached. But where such a minimum seemed deep enough to raise the barrier, and its way in lay within about 30 kJ/mol of that top, ωB97M-V at 25 °C settles it for all methods. Every method's barrier is along the path that is lowest by ωB97M-V, which needn't be its own lowest. Rates are Eyring's, with no tunnelling or recrossing. The continuum is that of pure water at 25 °C at every temperature, which is a rough stand-in for a hot or concentrated bath, and its own entropy is counted in the energy. Bringing molecules together costs a gas's entropy here, so a barrier from the separate reactants probably grows too fast with temperature, by roughly 15 kJ/mol in 100 K, and these rates give no reliable activation energy."}, "known_errors": "These calculations missed their check against measurements, in every method. On 31 measured rates of molecules in water, ωB97M-V's barriers are 13 kJ/mol (17%) off on average, which is over a hundredfold in rate. It orders 49 of 53 clearly different pairs of molecules' rates rightly, but its differences are about as far off as the measured ones are large. Against 19 etch rates of Si, Ge and their compounds, each taken as one site's barrier, it's 27 kJ/mol (30%) off, and orders only 16 of 21 clear pairs rightly, so it doesn't predict selectivities. Its 22 activation energies are 30 kJ/mol (51%) too low on average. No molecule tested an oxidation, fluoride's attack on Si, or any bond of Si or Ge but Si–O, and nothing tested HfO₂, ZrO₂, a low-k film or any III–V compound but AlN. For four reactions of fluoroborates, ωB97M-V's barriers are 16 kJ/mol (17%) off on average. Water's own path also runs in such a bath, so a barrier above water's doesn't mean that this etchant slows the step. In our own tests, three new searches in place of the one, with an earlier and less thorough way of following them up, moved 102 barriers by 4 kJ/mol (6%) on average, 13 of them by over 10, and by at most 26. Converging and vibrating the structures again in a triple-zeta basis on every atom moved 21 smaller cases' barriers by 1.2 kJ/mol (1.4%) on average, and by at most 4. The forces leave out the grid's response. Adding it, on a finer grid, moved 34 structures' free energies by 0.3 kJ/mol on average (0.4% of a typical barrier), and by at most 3.", "separate_reactants": {"about": "The zero of every level is the cluster alone at 1 mol/L, and the etchant together with its waters at 1 mol/L, each in the continuum.", "cluster": {"centre": "B2", "centre's_charge": 1.02, "centre's_neighbours": [{"atoms": "B2–F5", "group": "F, which leaves", "length_ang": 1.452, "bond_order": 0.67, "charge": -0.56, "hydrogen_bonds_accepted": 0}, {"atoms": "B2–O1", "group": "OH", "length_ang": 1.444, "bond_order": 0.82, "charge": -0.84, "hydrogen_bonds_accepted": 0, "angle_from_the_leaving_atom": 111}, {"atoms": "B2–O3", "group": "OH", "length_ang": 1.444, "bond_order": 0.82, "charge": -0.84, "hydrogen_bonds_accepted": 0, "angle_from_the_leaving_atom": 111}, {"atoms": "B2–F4", "group": "F", "length_ang": 1.452, "bond_order": 0.67, "charge": -0.56, "hydrogen_bonds_accepted": 0, "angle_from_the_leaving_atom": 104}], "highest_filled_eV": -10.565, "lowest_empty_eV": 0.765}, "etchant_with_its_waters": {"molecules": "H₃O⁺ + 3 H₂O", "highest_filled_eV": -12.24, "imaginary_modes_counted_as_real_per_cm": ["30i"]}}, "mechanism": "dissociative: the bond breaks before the new group binds", "lowest_path_found": [{"point": "the reactants' complex", "molecules": "BH₃O₂F₂ + 4 H₂O", "free_energy_at_25_C_kJ_per_mol": {"ωB97M-V": -1.1, "PBE0-D3(BJ)": -6.1, "r²SCAN-D4": -9.3, "LC-ωPBE-D3(BJ)": 4.0, "CCSD(T)": -3.1, "ωB97M-V in C-PCM": -19.4}, "energy_without_thermal_terms_by_ωB97M-V_kJ_per_mol": -65.9, "centre": "B2", "centre's_charge": 1.05, "centre's_neighbours": [{"atoms": "B2–F5", "group": "F, which leaves", "length_ang": 1.41, "bond_order": 0.73, "charge": -0.52, "hydrogen_bonds_accepted": 0}, {"atoms": "B2–O1", "group": "OH₂", "length_ang": 1.507, "bond_order": 0.65, "charge": -0.63, "hydrogen_bonds_accepted": 0, "angle_from_the_leaving_atom": 107}, {"atoms": "B2–O3", "group": "OH", "length_ang": 1.449, "bond_order": 0.79, "charge": -0.76, "hydrogen_bonds_accepted": 2, "angle_from_the_leaving_atom": 112}, {"atoms": "B2–F4", "group": "F", "length_ang": 1.409, "bond_order": 0.73, "charge": -0.52, "hydrogen_bonds_accepted": 0, "angle_from_the_leaving_atom": 110}]}, {"point": "saddle 1", "what": "Between the two ends of its descents, B2–F5 breaks and H19 moves from O9 to F5.", "unstable_mode_per_cm": "349i", "that_mode_mostly_changes": ["F5–H19", "B2–F5", "O9–H19"], "free_energy_at_25_C_kJ_per_mol": {"ωB97M-V": 46.1, "PBE0-D3(BJ)": 42.6, "r²SCAN-D4": 35.2, "LC-ωPBE-D3(BJ)": 55.9, "CCSD(T)": 49.9, "ωB97M-V in C-PCM": 29.3}, "energy_without_thermal_terms_by_ωB97M-V_kJ_per_mol": -16.1, "centre": "B2", "centre's_charge": 1.02, "centre's_neighbours": [{"atoms": "B2–F5", "group": "F, which leaves", "length_ang": 2.009, "bond_order": 0.24, "charge": -0.58, "hydrogen_bonds_accepted": 1}, {"atoms": "B2–O1", "group": "OH", "length_ang": 1.392, "bond_order": 0.91, "charge": -0.75, "hydrogen_bonds_accepted": 1, "angle_from_the_leaving_atom": 99}, {"atoms": "B2–O3", "group": "OH", "length_ang": 1.366, "bond_order": 0.99, "charge": -0.78, "hydrogen_bonds_accepted": 0, "angle_from_the_leaving_atom": 101}, {"atoms": "B2–F4", "group": "F", "length_ang": 1.372, "bond_order": 0.79, "charge": -0.48, "hydrogen_bonds_accepted": 0, "angle_from_the_leaving_atom": 94}], "other_changing_bonds": [{"atoms": "F5–H19", "length_ang": 1.19, "bond_order": 0.36}, {"atoms": "O9–H19", "length_ang": 1.163, "bond_order": 0.46}]}, {"point": "intermediate 1", "what": "an intermediate with the bond broken and nothing in its place", "molecules": "BH₂O₂F + HF + 4 H₂O", "free_energy_at_25_C_kJ_per_mol": {"ωB97M-V": 24.5, "PBE0-D3(BJ)": 16.2, "r²SCAN-D4": 15.5, "LC-ωPBE-D3(BJ)": 32.4, "CCSD(T)": 22.2, "ωB97M-V in C-PCM": 5.2}, "energy_without_thermal_terms_by_ωB97M-V_kJ_per_mol": -34.8, "centre": "B2", "centre's_charge": 1.06, "centre's_neighbours": [{"atoms": "B2–F5", "group": "FH, which leaves", "length_ang": 4.676, "bond_order": 0, "charge": -0.59, "hydrogen_bonds_accepted": 1}, {"atoms": "B2–O1", "group": "OH", "length_ang": 1.35, "bond_order": 1.06, "charge": -0.76, "hydrogen_bonds_accepted": 0, "angle_from_the_leaving_atom": 63}, {"atoms": "B2–O3", "group": "OH", "length_ang": 1.358, "bond_order": 1.02, "charge": -0.76, "hydrogen_bonds_accepted": 1, "angle_from_the_leaving_atom": 79}, {"atoms": "B2–F4", "group": "F", "length_ang": 1.361, "bond_order": 0.81, "charge": -0.47, "hydrogen_bonds_accepted": 0, "angle_from_the_leaving_atom": 138}]}, {"point": "saddle 2", "what": "Between the two ends of its descents, B2–O7 forms.", "unstable_mode_per_cm": "162i", "that_mode_mostly_changes": ["B2–O7"], "free_energy_at_25_C_kJ_per_mol": {"ωB97M-V": 46.1, "PBE0-D3(BJ)": 43.4, "r²SCAN-D4": 39.1, "LC-ωPBE-D3(BJ)": 57.0, "CCSD(T)": 46.6, "ωB97M-V in C-PCM": 24.9}, "energy_without_thermal_terms_by_ωB97M-V_kJ_per_mol": -18.0, "centre": "B2", "centre's_charge": 1.02, "centre's_neighbours": [{"atoms": "B2–F5", "group": "FH, which leaves", "length_ang": 4.84, "bond_order": 0, "charge": -0.59, "hydrogen_bonds_accepted": 1}, {"atoms": "B2–O1", "group": "OH", "length_ang": 1.392, "bond_order": 0.91, "charge": -0.74, "hydrogen_bonds_accepted": 1, "angle_from_the_leaving_atom": 50}, {"atoms": "B2–O3", "group": "OH", "length_ang": 1.365, "bond_order": 1.0, "charge": -0.78, "hydrogen_bonds_accepted": 0, "angle_from_the_leaving_atom": 96}, {"atoms": "B2–F4", "group": "F", "length_ang": 1.372, "bond_order": 0.79, "charge": -0.48, "hydrogen_bonds_accepted": 0, "angle_from_the_leaving_atom": 143}, {"atoms": "B2–O7", "group": "OH₂", "length_ang": 2.094, "bond_order": 0.24, "charge": -0.72, "hydrogen_bonds_accepted": 0, "angle_from_the_leaving_atom": 61}]}, {"point": "the products' complex", "molecules": "BH₄O₃F + HF + 3 H₂O", "free_energy_at_25_C_kJ_per_mol": {"ωB97M-V": 22.1, "PBE0-D3(BJ)": 16.7, "r²SCAN-D4": 13.6, "LC-ωPBE-D3(BJ)": 24.8, "CCSD(T)": 21.8, "ωB97M-V in C-PCM": 5.8}, "energy_without_thermal_terms_by_ωB97M-V_kJ_per_mol": -39.1, "centre": "B2", "centre's_charge": 0.99, "centre's_neighbours": [{"atoms": "B2–F5", "group": "FH, which leaves", "length_ang": 3.328, "bond_order": 0, "charge": -0.59, "hydrogen_bonds_accepted": 1}, {"atoms": "B2–O1", "group": "OH", "length_ang": 1.46, "bond_order": 0.76, "charge": -0.72, "hydrogen_bonds_accepted": 1}, {"atoms": "B2–O3", "group": "OH", "length_ang": 1.422, "bond_order": 0.88, "charge": -0.8, "hydrogen_bonds_accepted": 0}, {"atoms": "B2–F4", "group": "F", "length_ang": 1.416, "bond_order": 0.72, "charge": -0.52, "hydrogen_bonds_accepted": 0}, {"atoms": "B2–O9", "group": "OH₂", "length_ang": 1.554, "bond_order": 0.59, "charge": -0.64, "hydrogen_bonds_accepted": 0}]}], "barrier": {"at_25_C_kJ_per_mol": {"ωB97M-V": 47.3, "PBE0-D3(BJ)": 49.5, "r²SCAN-D4": 48.4, "LC-ωPBE-D3(BJ)": 57.0, "CCSD(T)": 53.0, "ωB97M-V in C-PCM": 48.7}, "range_over_the_methods_kJ_per_mol": 9.7, "that_range_as_percent_of_ωB97M-V's_barrier": 21, "by_ωB97M-V_it_runs": "from the reactants' complex to saddle 2", "its_parts_by_ωB97M-V_kJ_per_mol": {"energy_in_a_vacuum": 51.7, "the_continuum": -3.8, "zero_point_energy": -2.9, "thermal_enthalpy": -1.5, "minus_T_times_entropy": 3.7}, "the_same_rise_by_the_structures'_B3LYP-D4_kJ_per_mol": 42.4}, "rates": [{"celsius": 25, "barrier_by_ωB97M-V_kJ_per_mol": 47.3, "log10_of_the_rate_per_second_with_1_mol_per_L_of_etchant": {"ωB97M-V": 4.5, "PBE0-D3(BJ)": 4.1, "r²SCAN-D4": 4.3, "LC-ωPBE-D3(BJ)": 2.8, "CCSD(T)": 3.5, "ωB97M-V in C-PCM": 4.3}, "log10_of_the_dilute_rate_constant_from_the_separate_reactants_by_ωB97M-V_L_per_mol_s": 4.7}, {"celsius": 80, "barrier_by_ωB97M-V_kJ_per_mol": 56.8, "log10_of_the_rate_per_second_with_1_mol_per_L_of_etchant": {"ωB97M-V": 4.5, "PBE0-D3(BJ)": 4.9, "r²SCAN-D4": 5.5, "LC-ωPBE-D3(BJ)": 2.9, "CCSD(T)": 3.9, "ωB97M-V in C-PCM": 5.5}}, {"celsius": 160, "barrier_by_ωB97M-V_kJ_per_mol": 72.3, "log10_of_the_rate_per_second_with_1_mol_per_L_of_etchant": {"ωB97M-V": 4.2, "PBE0-D3(BJ)": 4.6, "r²SCAN-D4": 5.1, "LC-ωPBE-D3(BJ)": 3.0, "CCSD(T)": 3.8, "ωB97M-V in C-PCM": 6.3}}], "net_reaction": {"about": "That bond's reaction with the neutral reagent, between separate molecules in the continuum with no explicit water, each at 1 mol/L but for water, which is pure. Against eight measured equilibria, ωB97M-V's net reactions are 28 kJ/mol (109%) too favourable for the four in which HF replaces a borate's OH, and 6 (47%) off on average for the rest. Against the NBS tables (Wagman et al., J. Phys. Chem. Ref. Data 11, Suppl. 2, 1982), ωB97M-V in SMD hydrates a lone HF 14 kJ/mol (43%) too weakly, and a water 4 kJ/mol (16%) too strongly, which by itself makes the side with HF too high.", "smiles": "O + O[B-](O)(F)F >> F + O[B-](O)(O)F", "free_energy_at_25_C_kJ_per_mol": {"ωB97M-V": 54.4, "PBE0-D3(BJ)": 53.8, "r²SCAN-D4": 56.4, "LC-ωPBE-D3(BJ)": 54.5, "CCSD(T)": 53.7, "ωB97M-V in C-PCM": 57.0}, "energy_without_thermal_terms_by_ωB97M-V_kJ_per_mol": 61.6}, "other_saddles_or_held_points": {"about": "These are the structures' own B3LYP-D4 energies, with no thermal terms, above the reactants' complex. None is on the paths above.", "list": [{"between": ["intermediate 1", "an intermediate with the bond broken and nothing in its place"], "is_a_saddle": true, "energy_kJ_per_mol": 37.5, "changing_bonds_ang": ["F–H 1.32", "O–H 1.08", "O–H 1.13", "O–H 1.31"]}, {"between": ["the products' complex", "an intermediate with the bond broken and nothing in its place"], "is_a_saddle": true, "energy_kJ_per_mol": 43.3, "changing_bonds_ang": ["B–O 2.11"]}, {"between": ["the reactants' complex", "an intermediate with the bond broken and nothing in its place"], "is_a_saddle": false, "energy_kJ_per_mol": 62.5, "changing_bonds_ang": ["B–F 3.01"]}]}, "starts_in_the_search": 9860, "series": ["B⁻–F, with OH or F on the centre, in which what changes is the number of F groups on the centre", "[B(OH)₂F–F]⁻ with each etchant"], "structures_ang": {"the separate cluster": ["O 0.161 1.360 0.283", "B -0.046 -0.027 -0.059", "O 0.743 -0.833 0.843", "F 0.315 -0.284 -1.442", "F -1.452 -0.382 0.018", "H -0.343 1.941 -0.304", "H 0.623 -1.775 0.660"], "the reactants' complex": ["O 0.503 1.147 0.790", "B 1.494 0.013 0.741", "O 0.910 -1.095 0.013", "F 1.793 -0.328 2.075", "F 2.653 0.510 0.110", "O -0.167 2.051 -1.510", "O -1.623 -1.876 0.810", "O -1.696 0.566 1.970", "O -0.127 -0.474 -2.473", "H 0.254 1.544 -0.125", "H 1.506 -1.859 -0.016", "H -0.155 1.199 -2.022", "H -0.367 0.939 1.298", "H 0.522 2.606 -1.908", "H -0.720 -1.669 0.469", "H -2.182 -1.944 0.021", "H -1.809 -0.360 1.626", "H -1.602 0.480 2.931", "H 0.293 -0.779 -1.633", "H 0.521 -0.670 -3.167"], "saddle 1": ["O 0.869 -1.436 1.512", "B 0.605 -0.198 2.091", "O -0.594 0.425 1.891", "F 1.243 0.096 3.270", "F 1.831 0.949 0.989", "O -1.076 2.087 -1.587", "O -1.976 -0.225 -0.412", "O 0.265 -1.621 -1.153", "O 1.244 0.857 -1.287", "H 0.946 -0.088 -1.410", "H -1.098 0.135 1.096", "H -1.581 1.348 -1.171", "H 1.720 -1.809 1.785", "H -1.196 2.845 -0.994", "H -2.845 -0.652 -0.385", "H -1.357 -0.876 -0.815", "H 0.515 -2.429 -1.626", "H 0.534 -1.741 -0.211", "H 1.539 0.924 -0.164", "H 0.412 1.409 -1.420"], "intermediate 1": ["O 1.429 -1.772 1.080", "B 2.010 -0.555 1.121", "O 1.418 0.667 1.097", "F 3.368 -0.544 1.188", "F -1.314 -1.219 -2.101", "O 1.496 1.813 -1.528", "O -1.217 -1.936 0.524", "O -1.273 0.700 1.127", "O -1.120 1.105 -1.577", "H 0.449 -1.804 0.933", "H 0.425 0.673 1.147", "H 1.658 2.769 -1.540", "H -0.173 1.400 -1.653", "H 1.636 1.542 -0.597", "H -1.715 -2.727 0.780", "H -1.315 -1.846 -0.451", "H -1.468 -0.266 1.096", "H -1.783 1.072 1.862", "H -1.214 -0.192 -1.904", "H -1.298 1.119 -0.605"], "saddle 2": ["O -1.364 1.497 -0.445", "B -0.593 2.002 0.598", "O -0.489 1.338 1.787", "F -0.444 3.364 0.657", "F 0.152 -1.861 -2.221", "O 1.773 -1.059 -0.163", "O 1.331 1.663 -0.154", "O -1.664 -1.181 -0.815", "O -0.339 -1.398 1.549", "H -1.409 2.084 -1.215", "H -0.542 0.356 1.730", "H 1.369 -1.424 -0.981", "H 2.682 -1.395 -0.137", "H -0.662 -1.567 -1.635", "H 1.414 1.964 -1.073", "H 1.526 0.694 -0.184", "H -1.629 -0.192 -0.773", "H -1.356 -1.443 0.086", "H 0.537 -1.425 1.097", "H -0.292 -2.018 2.292"], "the products' complex": ["O -0.503 -0.204 1.303", "B -0.907 0.984 0.557", "O -2.216 0.818 0.026", "F -0.740 2.110 1.400", "F 1.682 -0.236 2.255", "O 2.525 1.421 0.263", "O -0.856 -2.466 -0.235", "O 0.052 -0.780 -2.226", "O 0.077 1.247 -0.616", "H -0.659 -1.039 0.800", "H -2.479 1.560 -0.536", "H 2.765 2.305 0.582", "H 0.713 -0.231 1.845", "H 2.413 0.872 1.071", "H -1.764 -2.806 -0.290", "H -0.308 -3.237 -0.017", "H -0.589 -0.702 -2.950", "H -0.310 -1.472 -1.625", "H 0.067 0.489 -1.298", "H 1.038 1.367 -0.310"]}, "run_times": ["search by a learned potential (OrbMol-v2) plus a model of solvation, 2 runs (13 to 20 atoms): 310 to 1,025 s each on 16 vCPUs (AMD EPYC).", "convergence of saddles, with the descents to their ends, by B3LYP-D4 in C-PCM water, in PySCF, 5 runs (20 atoms): 174 to 342 s each on 8 vCPUs (AMD EPYC).", "relaxation of the lowest candidates by B3LYP-D4 in C-PCM water, in PySCF, 3 runs (20 atoms): 200 to 233 s each on 8 vCPUs (AMD EPYC).", "vibrations by B3LYP-D4 in C-PCM water, in PySCF, 5 runs (20 atoms): 190 to 494 s each on 16 vCPUs (AMD EPYC, Intel Xeon).", "def2-TZVPD single points in PySCF, in four functionals in SMD water, and in ωB97M-V also in C-PCM and a vacuum, 13 runs (2 to 20 atoms): 11 to 409 s each on 4 vCPUs (AMD EPYC, Intel Xeon).", "search by a learned potential (OrbMol-v2) plus a model of solvation, 4 runs (2 to 8 atoms): 10 to 44 s each on 4 vCPUs (AMD EPYC).", "relaxation of the lowest candidates by B3LYP-D4 in C-PCM water, in PySCF, 5 runs (2 to 13 atoms): 12 to 107 s each on 4 vCPUs (AMD EPYC).", "vibrations by B3LYP-D4 in C-PCM water, in PySCF, 5 runs (2 to 13 atoms): 7 to 149 s each on 4 vCPUs (AMD EPYC, Intel Xeon)."]}